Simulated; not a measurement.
{"formula": "NaIn5S8", "space_group": "F-43m", "property": "spin–orbit splittings at the band edges", "method": {"name": "r²SCAN with spin–orbit coupling", "program": "dft", "known_error": "In our tests on 11 semiconductors with no atom heavier than tellurium, r²SCAN's split-off energies were typically 5% under the measured ones (in Carrier and Wei, arXiv:cond-mat/0403409), while its gaps are usually too narrow, and its spin splittings have had only one test against measurement (Sakano et al., arXiv:1205.3005)."}, "notes": ["The bands, and so the gap, were made self-consistent with spin–orbit coupling, with no atom moved.", "Coordinates of k are in the reciprocal axes of the conventional cell."], "caution": "The crystal's structure or ground state is in some doubt; see the notes after the results.", "values": {"r²SCAN_gap_without_the_coupling_eV": 0.92, "r²SCAN_gap_with_the_coupling_eV": 0.92, "valence_top_at": "near k = (0.63, 0.63, 0)", "conduction_bottom_at": "Γ", "valence_spin_splitting_meV": 1, "conduction_spin_splitting_meV": 0, "conduction_spin_splitting_coefficient_α_eV_Å": "under 0.05"}, "measured": ["Measured on NaIn5S8 (alloy, Fd-3m): band gap 2.4 eV (optical gap).", "Measured on NaIn5S8 (phase not stated): band gap 2.4 eV."], "structure": {"cell": {"a": 10.965}, "sites": [["Na", "4a", 0, 0, 0], ["In", "4c", 0.25, 0.25, 0.25], ["In", "16e", 0.6314, 0.6314, 0.6314], ["S", "16e", 0.384, 0.384, 0.384], ["S", "16e", 0.8652, 0.8652, 0.8652]], "relaxed_in": "r²SCAN", "starting_structure": "a calculated one from the Alexandria database"}, "ground_state": {"method": "r²SCAN", "program": "dft", "energy_above_hull_meV_per_atom": 21, "magnetic_order": "none"}, "notes_on_the_results": {"notes": ["Without the coupling, neither edge is a threefold level that lies clear of the other bands, so no split-off energy is given.", "Spins at the valence edge: the band's two branches lie 1.1 meV apart. The edge is a valley away from the k-points at which time reversal makes them meet, so it has no linear coefficient.", "Spins at the conduction edge: the band's two branches lie within 1 meV of each other. Near Γ they have no splitting that is linear in k, or one with a coefficient under 0.05 eV Å.", "The remaining notes are on the crystal's structure and ground state.", "Learned potentials relaxed some other structures of this formula and put them higher, and DFT didn't calculate them, so one may still be lower.", "At its size, the gap in r²SCAN is typically 20 to 40% too narrow, by our tests, and can be under half the real one."]}, "run_times": {"this_property": ["r²SCAN+SOC single point with band energies (14 atoms, 4×4×4 k-mesh, with a search for the band edges over many further k-points): 27 s on 16 vCPUs (AMD EPYC)."]}}